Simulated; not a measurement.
{"formula": "BaCaSn2O6", "space_group": "Pmn2_1", "property": "effective masses", "method": {"name": "r²SCAN without spin–orbit coupling or phonons, as the bare bands' conductivity masses, averaged over each edge's carriers at 300 K", "program": "The DFT code and BoltzTraP2 26.3.1", "known_error": "We have no test on bands as narrow as its holes', whose masses depend strongly on the functional, and whose real carriers often hop as small polarons, while in our tests the electrons' masses of 12 semiconductors were 8% off HSE06's."}, "notes": ["A carrier's mass is the harmonic mean over directions.", "The distance to the next band is the least at one k-point, among the states within 0.1 eV of the edge.", "Coordinates of k are in the reciprocal axes of the conventional cell.", "The remaining notes are on the crystal's structure and ground state.", "The gap of an oxide of Zn, Cd, In or tetravalent Sn in r²SCAN is often half the real one."], "structure": {"cell": {"a": 8.077, "b": 5.786, "c": 5.717}, "sites": [["Ba", "2a", 0, 0.2429, 0], ["Ca", "2a", 0, 0.702, 0.4816], ["Sn", "4b", 0.2489, 0.7552, 0.998], ["O", "2a", 0, 0.2803, 0.5459], ["O", "2a", 0, 0.7591, 0.9039], ["O", "4b", 0.2039, 0.9614, 0.2895], ["O", "4b", 0.2177, 0.4923, 0.2402]], "relaxed_in": "r²SCAN", "starting_structure": "a calculated one from the Open Quantum Materials Database"}, "values": {"electron_mass_mₑ": 0.34, "electron_masses_by_direction_mₑ": {"along b": 0.31, "along a": 0.35, "along c": 0.37}, "electron_density_of_states_mass_mₑ": 0.34, "effective_density_of_conduction_states_at_300_K_per_cm3": 5e+18, "conduction_bottom_at": "Γ", "distance_to_the_next_conduction_band_eV": 2.74, "hole_mass_mₑ": 3.7, "hole_masses_by_direction_mₑ": {"along b": 2.6, "along c": 3.5, "along a": 6.4}, "hole_density_of_states_mass_mₑ": 8.3, "effective_density_of_valence_states_at_300_K_per_cm3": 6e+20, "valence_top_at": "near k = (0, 0.48, 0.46)", "distance_to_the_next_valence_band_eV": 0.0}, "ground_state": {"method": "r²SCAN", "program": "dft", "energy_above_hull_meV_per_atom": 46, "magnetic_order": "none"}, "run_times": {"this_property": ["r²SCAN single point with band energies, 6 runs (20 atoms, 36 k-points): from 18 s (bands at 45 k-points) to 47 s (bands at 320 k-points) on 16 vCPUs (AMD EPYC), summing to 3.2 min.", "r²SCAN single point with band energies (20 atoms, 36 k-points, bands at 1 k-point): 16 s on 4 vCPUs (AMD EPYC).", "BoltzTraP2, band interpolation and Boltzmann transport (20 atoms, 9 bands, 598 irreducible k-points): 29 s on 4 vCPUs (AMD EPYC).", "Together these used 55 vCPU-minutes."]}}